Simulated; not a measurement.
{"formula": "CrSb2", "space_group": "Pnnm", "property": "Bader charges", "method": {"name": "r²SCAN, with Bader's analysis of the density", "program": "our DFT code", "known_error": "In our tests on over 100 crystals, our DFT code's and VASP's mean charges of an element differed by 0.01 e in the median, and by about 0.3 e at most, in perchlorates, where our DFT code's match a calculation with all the electrons."}, "notes": ["A Bader charge is not an oxidation state: in a salt it's usually smaller, and in an alloy it also counts how the atoms share the space.", "Our own script averages the atoms' charges, and gives any maximum of the density on a bond between two like atoms of a non-metal or metalloid to those atoms.", "Electrons between the atoms, as in an electride, count as an atom's unless the density has a maximum there.", "The values leave out spin–orbit coupling.", "The remaining notes are on the crystal's structure and ground state.", "r²SCAN puts the magnetic metals Cr, Fe and Co too low in energy beside many of their compounds, so one that has been made can seem unstable, most of all where that element is among its competing phases.", "r²SCAN can give a metal moments that are too large, or that the real one lacks, and can choose the wrong order.", "r²SCAN's large moments on Cr made several metals' volumes over 5% too large in our tests."], "caution": "The crystal's structure or ground state is in some doubt; see the notes after the results.", "values": {"mean_charges_e": {"Cr": 0.74, "Sb": -0.37}, "mean_basin_volumes_Å3": {"Cr": 13.2, "Sb": 28.5}}, "structure": {"cell": {"a": 6.085, "b": 6.952, "c": 3.323}, "sites": [["Cr", "2a", 0, 0, 0], ["Sb", "4g", 0.1767, 0.3648, 0]], "relaxed_in": "r²SCAN", "starting_structure": "a measured one from the Crystallography Open Database"}, "ground_state": {"method": "r²SCAN", "program": "our DFT code", "energy_above_hull_meV_per_atom": 16, "magnetic_order": "antiferromagnetic"}, "notes_on_the_results": {"notes": ["The remaining notes are on the crystal's structure and ground state.", "In its magnetic order, a distortion strains the crystal by up to 0.3% and shifts atoms by up to 0.02 Å, which is averaged out in the structure that is given."]}, "run_times": {"this_property": ["Our DFT code, r²SCAN single point with Bader charges (12 atoms, 320 k-points, spin-polarised): 29 s on 16 vCPUs (AMD EPYC)."]}}